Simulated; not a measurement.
{"formula": "Ta7Al6", "space_group": "R-3m", "property": "relaxed structure and formation energy", "method": {"name": "r²SCAN", "program": "our DFT code", "known_error": "On alloys and other crystals with few anions or none in our tests, it missed measured formation enthalpies by 0.05 eV per atom and volumes by 1.5% on average. Its competing phases and elements may have used any of our builds. Put on one zero, their energies agreed within 0.13 meV per atom in nine of ten, but about one magnetic run in fifty ended in another state."}, "notes": ["A learned potential took the relaxation's first steps, and DFT finished it. No distortion of lower symmetry was looked for, except any that an order of spins or orbitals brings, so the crystal may be unstable against one.", "The values with spin–orbit coupling rest on a further run, with no atom moved. All the others leave it out. In our tests on six compounds, our DFT code and VASP differed by 0.01 eV per atom on average in the coupling's effect on the formation energy.", "The hull is built from a list of measured and predicted phases of these elements, in the same method. Most of those were relaxed by a learned potential and then loosely by DFT, which in a few left the potential's cell as it was.", "In our tests the cohesive energies of 22 transition metals missed by 0.4 eV per atom on average, and a compound carries its elements' errors in proportion.", "The states at the Fermi level are averaged over about 0.1 eV.", "A label such as Ta1 counts that element's sites, in the structure's order.", "The formation energy is relative to bcc Ta and fcc Al.", "Our list of phases has no other structure of this formula, so none was compared."], "values": {"formation_energy_eV_per_atom": -0.248, "energy_above_hull_meV_per_atom": 75, "cohesive_energy_eV_per_atom": 6.19, "band_gap_eV": 0.0, "states_at_fermi_level_per_eV_per_atom": 0.54, "unenhanced_sommerfeld_coefficient_mJ_per_K2_per_mol_of_atoms": 1.27, "density_g_per_cm3": 11.05, "volume_Å3_per_atom": 16.52, "magnetic_order": "none", "formation_energy_with_spin_orbit_eV_per_atom": -0.258, "band_gap_with_spin_orbit_eV": 0.0, "states_at_fermi_level_with_spin_orbit_per_eV_per_atom": 0.61, "dimensions_of_bonding": 3, "is_polar": false, "nearest_neighbours_Å": {"Ta–Ta": 2.46, "Al–Al": 2.56, "Ta–Al": 2.68}, "neighbours": {"Ta1": "6 Al at 2.68 Å and 6 Ta at 3.01 Å [icosahedron]", "Ta2": "6 Al (3 at 2.81 and 3 at 2.96 Å) and 9 Ta (3 at 2.97, 3 at 3.18 and 3 at 3.24 Å)", "Ta3": "7 Ta (1 at 2.93, 3 at 3.01 and 3 at 3.16 Å) and 9 Al (6 at 3.07 and 3 at 3.15 Å)", "Ta4": "8 Ta (1 at 2.46 and 7 at 2.93 to 3.24 Å) and 6 Al at 2.85 Å", "Al": "4 Al (2 at 2.56 and 2 at 2.58 Å) and 8 Ta at 2.68 to 3.15 Å [icosahedron]"}, "lowest_mixture_of_other_formulas": [{"formula": "Ta2Al", "space_group": "P4_2/mnm", "share_of_atoms": 0.692, "formation_energy_eV_per_atom": -0.302, "structure_is_from": "the Materials Project"}, {"formula": "TaAl3", "space_group": "I4/mmm", "share_of_atoms": 0.308, "formation_energy_eV_per_atom": -0.369, "structure_is_from": "the Materials Project"}], "energy_above_that_mixture_meV_per_atom": 75}, "structure": {"cell": {"a": 5.131, "c": 28.245}, "sites": [["Ta", "3a", 0, 0, 0], ["Ta", "6c", 0, 0, 0.1696], ["Ta", "6c", 0, 0, 0.3528], ["Ta", "6c", 0, 0, 0.4564], ["Al", "18h", 0.166, 0.834, 0.7458]], "relaxed_in": "r²SCAN", "before_relaxation": {"source": "a calculated one from the Open Quantum Materials Database", "space_group": "R-3m", "cell": {"a": 5.16, "c": 28.328}, "sites": [["Ta", "3a", 0, 0, 0], ["Ta", "6c", 0, 0, 0.1697], ["Ta", "6c", 0, 0, 0.3522], ["Ta", "6c", 0, 0, 0.4561], ["Al", "18h", 0.1658, 0.8342, 0.7459]]}}, "notes_on_the_results": {"notes": ["No lower state came from starting with parallel or opposed spins."]}, "run_times": {"relaxation_and_ground_state": ["The learned potential PET-MAD, first guess at the structure, which DFT may not use (13 atoms): 14 s on 4 vCPUs (AMD EPYC).", "Our DFT code, r²SCAN single point, 12 runs (13 atoms): from 6 s (49 k-points, spin-polarised) to 35 s (196 k-points, spin-polarised, light settings) on 4 vCPUs, summing to 3.5 min.", "Our DFT code, r²SCAN relaxation (13 atoms, 242 k-points, 5 steps): 25 s on 4 vCPUs (Intel Xeon Platinum 8488C).", "Our DFT code, r²SCAN single point with band energies (13 atoms, 256 k-points, bands at 150 k-points): 20 s on 4 vCPUs (Intel Xeon 6975P-C).", "Our DFT code, r²SCAN single point with density of states (13 atoms, 100 k-points, 800-point k-mesh for the density of states): 13 s on 4 vCPUs (Intel Xeon Platinum 8488C).", "Our DFT code, r²SCAN+SOC single point with density of states (13 atoms, 100 k-points, 800-point k-mesh for the density of states): 33 s on 4 vCPUs (AMD EPYC 9R45).", "Together these used 21 vCPU-minutes."]}}